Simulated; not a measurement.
{"formula": "Sc2HfVO6", "space_group": "R3", "property": "magnetic ground state among collinear orders", "method": {"name": "r²SCAN+U (U = 1 eV on V)", "program": "dft", "known_error": "On oxides and halides with a U in our tests, it told rightly whether a magnet has a net moment or is an antiferromagnet in 158 of 184, missed measured ordered moments by 0.3 μB on average, and gave an order to 10 of 11 that really have none. Its competing phases and elements may have used any of our builds. Put on one zero, their energies agreed within 0.13 meV per atom in nine of ten, but about one magnetic run in fifty ended in another state."}, "notes": ["The moments are spins alone, and a site's is that within a sphere whose radius is about 0.4 of its atom's shortest bond.", "The values with spin–orbit coupling rest on a further run, with no atom moved and the spins started along c. All the others leave it out.", "In our tests on oxides, the gap in r²SCAN with a U missed measured ones by 0.5 eV on average, and was about as often too wide as too narrow."], "caution": "Some of these results are doubtful; see the notes after them.", "structure": {"cell": {"a": 5.333, "c": 14.326}, "sites": [["Sc", "3a", 0, 0, 0], ["Sc", "3a", 0, 0, 0.4956], ["Hf", "3a", 0, 0, 0.2076], ["V", "3a", 0, 0, 0.7025], ["O", "9b", 0.0061, 0.7091, 0.1052], ["O", "9b", 0.0312, 0.3581, 0.2695]], "relaxed_in": "r²SCAN+U (U = 1 eV on V)", "starting_structure": "a calculated one from the Alexandria database"}, "values": {"magnetic_order": "antiferromagnetic", "kind_of_order_is_decided_in_this_method": true, "net_moment_μB_per_formula_unit": 0.0, "site_moments_μB": {"V": [2.21, -2.21]}, "with_spin_orbit": {"sizes_of_spin_moments_μB": {"V": 2.21}}, "without_it_on_the_same_k_points": {"sizes_of_spin_moments_μB": {"V": 2.21}}, "list_of_orders": [{"order": "the ground state's order (spins opposed in 2/3 of the V–V pairs at 5.33 Å and 2/3 at 5.68 Å)", "energy_meV_per_magnetic_atom": -4.7}, {"order": "spins opposed in 2/3 of the V–V pairs at 5.33 Å and 1/3 at 5.68 Å", "energy_meV_per_magnetic_atom": -4.1}, {"order": "spins opposed in none of the V–V pairs at 5.33 Å and all at 5.68 Å", "energy_meV_per_magnetic_atom": -2.2}, {"order": "parallel spins", "energy_meV_per_magnetic_atom": 0}]}, "ground_state": {"method": "r²SCAN+U", "program": "dft", "energy_above_hull_meV_per_atom": 47}, "notes_on_the_results": {"notes": ["By their coarse meshes of k-points, the list's energies can be several meV off.", "Spins are opposed in 2/3 of the V–V pairs at 5.33 Å and in 2/3 at 5.68 Å. The spins form alternating (012) layers, 3.9 Å apart.", "This is the lowest state found from five collinear starts. The list's distances and energies, per V, are from rougher runs with fewer k-points, on the structure relaxed from parallel spins. With the full k-points, and relaxed only where that promised a gain, this state lies 4.7 meV per V below parallel spins. Relaxing this order promised next to no gain, so its structure is the one to which the parallel start relaxed. The list leaves out the state without moments, which lies at +2765."]}}